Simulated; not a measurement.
{"material": "Pnma TiB(101) on Pbam Ru₅Si₃(110)", "family": "joints between two conductors", "design": {"substrate": "Ru5Si3", "film": "TiB", "fit": 1}, "method": "One abrupt interface between two stoichiometric slabs in vacuum, at 0 K, with the film strained to the substrate. Indices are on the axes of each space group's standard setting. Each crystal was relaxed beforehand in r²SCAN+rVV10 in VASP. The learned potential PET-MAD ranked its faces and endings, and with D3 chose the arrangement, and but for magnetic metals and some other magnets set the film's thinning and inner displacements and each slab's far face, which DFT holds as they are. r²SCAN+rVV10 in our DFT code (PAW, 480 eV, dipole correction) relaxed up to 6 Å on each side of the interface, and the same atoms of each slab alone, for up to three pairs of endings. The values are those of the pair with the highest work of separation less the cost of its two cuts, which is the potential's less what the bare slabs gain in DFT.", "check_against_measurements": {"summary": "The works were compared with published values for 30 pairs. The 6 pairs of solid elements, whose values rest on estimated surface energies, were 0.27 J/m² off (root mean square), but the 24 of a metal on a carbide, nitride or boride, mostly measured as liquid drops and then raised by 28% (the median by which the solid metals' calculated surface energies exceed their liquids' measured surface tensions), were 1.3 J/m² too high on average, and their differences hardly beat predicting none (1.15 against 1.26 J/m²). The work functions of 41 faces, nearly all of elements, were 0.31 eV off, and 0.11 eV too low on average. Works between other compounds, and the distance, are unchecked. About a fifth of the library was added after this comparison: most of its magnets, ordered alloys and semimetals, every crystal of over 24 atoms, and those with Pr, Nd or a noble gas.", "properties": {"work of separation": {"bar": "missed, with an error in a change of 1.18 J/m², against a bar of 0.45 and 1.44 for predicting no change", "least_change_taken_as_resolved": "1.45 J/m²"}, "contact potential": {"bar": "missed, with an error in a change of 0.41 eV, against a bar of 0.30 and 0.82 for predicting no change", "least_change_taken_as_resolved": "0.45 eV"}}}, "warnings": ["Nothing tests how far the two crystals would react in time, or whether this interface could be grown. Other faces, endings or oxygen contents can give very different values."], "caution": "Some of these results are doubtful; see the notes after them.", "substrate": {"formula": "Ru5Si3", "space_group": "Pbam", "lattice_lengths_A": [5.232, 9.775, 4.016], "face": "(110)", "cells_in_the_ending": 1, "outer_planes_before_relaxing": "Ru₂, RuSi₂ at 0.4 Å, Ru at 0.6 Å, RuSi at 1.5 Å", "on_the_relaxed_bare_face": "each element's outermost atom lies at a depth of 0.0 Å for Ru and 0.2 Å for Si", "bare_work_function_eV": 4.75}, "film": {"formula": "TiB", "space_group": "Pnma", "lattice_lengths_A": [6.101, 3.047, 4.554], "face": "(101)", "cells_in_the_ending": 1, "outer_planes_before_relaxing": "Ti, TiB at 1.0 Å, B at 1.4 Å, B₂ at 2.0 Å", "on_the_relaxed_bare_face": "each element's outermost atom lies at a depth of 0.0 Å for Ti and 1.0 Å for B", "note": "The lattice lengths are the unstrained crystal's, and the bare levels the strained film's.", "bare_work_function_eV": 3.36}, "fit": "4 cells of TiB(101) on 2 of Ru₅Si₃(110), with [11-1] along [001], in 89.1 Å² and 224 atoms; the film is strained by −0.2% and −3.9% in the plane and +0.9% along its normal", "values": {"work_of_separation_J_per_m2": 5.46, "shortest_distance_across_A": 2.08, "contact_potential_eV": -1.39}, "standard_errors": {"work_of_separation_J_per_m2": 0.24, "contact_potential_eV": 0.31, "shortest_distance_across_A": 0.12}, "definitions": {"work_of_separation_J_per_m2": "The energy to part the interface into two relaxed slabs, with the film still strained.", "shortest_distance_across_A": "The shortest distance between an atom of the substrate and one of the film.", "contact_potential_eV": "The film's work function less the substrate's, on the bare faces that join.", "standard_errors": "Rough allowances for tied endings, a field in a slab, charge in r²SCAN's bands or a semimetal's gap on the k-mesh. They aren't statistical, and leave out the method's own error."}, "search": ["the learned potential PET-MAD, with D3's dispersion, relaxed 126 placings of 9 pairs of endings, and has a work of separation of 5.72 J/m² for this one", "Ru₅Si₃ ends, before relaxing and in one cell of its face, in Ru₂, RuSi₂ at 0.4 Å, Ru at 0.6 Å, RuSi at 1.5 Å", "TiB ends, before relaxing and in one cell of its face, in Ti, TiB at 1.0 Å, B at 1.4 Å, B₂ at 2.0 Å"], "other_endings": ["in the same DFT with TiB ending in Ti, Ti at 0.4 Å, TiB at 1.4 Å, B at 1.8 Å, which ranks 0.13 J/m² behind: contact potential −0.81 eV and work of separation 5.21 J/m², with a bare work function of 3.94 eV for TiB and B–Ru nearest across (its joined cell's furthest atom, of Ru, moved 1.35 Å; less sure, for a rearranged joined cell)", "in the same DFT with Ru₅Si₃ ending in Ru, Ru₂Si₂ at 0.5 Å, Ru at 1.1 Å, RuSi at 1.7 Å and TiB ending in Ti, Ti at 0.4 Å, TiB at 1.4 Å, B at 1.8 Å, which ranks 0.44 J/m² behind: contact potential −0.77 eV and work of separation 4.99 J/m², with a bare work function of 4.71 eV for Ru₅Si₃, a bare work function of 3.94 eV for TiB and Ti–Ru nearest across (its joined cell's furthest atom, of Si, moved 0.49 Å)", "another pair of endings ties with the first, in this ranking or in the potential's alone, so its values could have come first"], "bonding": "shortest distance across 2.08 Å (B–Si, the film's atom first); contacts within 1.17 times their covalent radii and 0.7 Å of both atoms' shortest: B–Si 3.4 per nm² at 2.08–2.20 Å, B–Ru 11.2 per nm² at 2.21–2.46 Å, Ti–Ru 33.7 per nm² at 2.46–2.90 Å, Ti–Si 9.0 per nm² at 2.46–2.78 Å", "structure": {"cell_A": [[-8.032, 0.0, 0.0], [-4.016, -11.087, 0.0], [0.0, 0.0, 43.2]], "symbols": "Si Ru Ru Si Ru Ru Si Ru Ru Si Ru Ru Si Si Ru Ru Si Ru Ru Si Ru Ru Si Ru Ru Si Ru Ru Si Si Ru Ru Si Ru Ru Si Ru Ru Si Ru Ru Si Ru Ru Si Si Ru Ru Si Ru Ru Si Ru Ru Si Ru Ru Si Ru Ru Si Si Ru Ru Si Ru Ru Si Ru Ru Si Ru Ru Si Ru Ru Si Si Ru Ru Si Ru Ru Si Ru Ru Si Ru Ru Si Ru Ru Si Si Ru Ru Ti Ti B B B B Ti Ti Ti Ti B B B B Ti Ti Ti Ti B B B B Ti Ti Ti Ti B B B B Ti Ti Ti Ti B B B B Ti Ti Ti Ti B B B B Ti Ti Ti Ti B B B B Ti Ti Ti Ti B B B B Ti Ti Ti Ti B B B B Ti Ti Ti Ti B B B B Ti Ti Ti Ti B B B B Ti Ti Ti Ti B B B B Ti Ti Ti Ti B B B B Ti Ti Ti Ti B B B B Ti Ti Ti Ti B B B B Ti Ti Ti Ti B B B B Ti Ti", "substrate_atoms": 96, "positions_from_the_learned_potential_A": [[-6.03, -10.15, 7.61], [-6.03, -7.7, 7.84], [-8.03, -0.85, 8.05], [-6.02, -5.25, 8.77], [-8.03, -3.72, 8.71], [-8.04, -9.32, 8.77], [-6.02, -2.2, 8.62], [-8.03, -6.6, 9.1], [-2.01, -0.03, 9.74], [-6.02, -8.49, 10.0], [-8.03, -1.73, 10.58], [-6.02, -3.53, 10.67], [-8.03, -10.48, 10.98], [-8.03, -4.93, 10.9], [-6.02, -6.23, 11.18], [-8.03, -8.11, 11.25], [-6.02, -1.45, 12.01], [-6.02, -9.92, 12.21], [-8.03, -3.35, 12.68], [-6.02, -7.65, 13.18], [-8.03, -6.15, 13.21], [-8.03, -0.61, 13.21], [-6.02, -4.65, 13.24], [-8.03, -8.95, 13.75], [-6.02, -2.37, 14.25], [-6.02, -10.84, 14.44], [-8.03, -4.19, 15.2], [-6.02, -6.03, 15.26], [-8.04, -1.85, 15.52], [-8.01, -7.39, 15.48], [-6.06, -8.8, 15.86], [-8.07, -10.59, 15.89], [-6.05, -4.1, 16.7], [-6.01, -1.37, 16.78], [-7.84, -5.87, 17.33], [-6.05, -10.11, 17.95], [-8.17, -8.65, 17.81], [-8.07, -3.11, 17.74], [-6.12, -7.28, 18.14], [-7.9, -0.32, 18.46], [-6.07, -4.52, 19.16], [-6.24, -2.06, 19.04], [-7.72, -6.43, 20.32], [-6.87, -9.17, 20.23], [-9.24, -5.24, 18.98], [-9.36, -9.81, 19.59], [-10.85, -10.77, 21.22], [-8.58, -3.48, 20.43], [-10.04, -10.15, 7.61], [-10.04, -7.7, 7.84], [-4.01, -0.85, 8.05], [-2.01, -5.25, 8.77], [-4.01, -3.72, 8.71], [-4.02, -9.32, 8.77], [-2.01, -2.2, 8.62], [-4.01, -6.6, 9.1], [-6.03, -0.03, 9.74], [-10.04, -8.49, 10.0], [-4.02, -1.73, 10.58], [-2.01, -3.53, 10.67], [-4.02, -10.48, 10.98], [-4.02, -4.93, 10.9], [-10.04, -6.23, 11.18], [-4.02, -8.11, 11.25], [-2.01, -1.45, 12.01], [-10.04, -9.92, 12.21], [-4.02, -3.35, 12.68], [-10.04, -7.65, 13.18], [-4.02, -6.15, 13.21], [-4.02, -0.61, 13.21], [-2.01, -4.65, 13.24], [-4.02, -8.95, 13.75], [-2.01, -2.37, 14.25], [-10.04, -10.84, 14.44], [-4.02, -4.19, 15.2], [-10.04, -6.03, 15.26], [-3.99, -1.82, 15.47], [-4.06, -7.35, 15.5], [-10.06, -8.71, 15.61], [-4.0, -10.61, 15.85], [-2.04, -3.8, 16.48], [-1.98, -1.21, 16.81], [-4.15, -5.82, 17.38], [-10.08, -10.23, 17.36], [-4.02, -8.61, 17.72], [-4.06, -3.04, 17.66], [-10.02, -7.08, 17.36], [-3.93, -0.43, 18.69], [-3.31, -4.54, 19.61], [-2.09, -2.36, 18.88], [-4.79, -7.01, 20.04], [-10.31, -7.48, 19.59], [-4.78, -5.0, 21.37], [-4.34, -9.43, 19.94], [-1.58, -0.64, 20.47], [-5.69, -2.43, 21.29], [-1.77, -0.87, 35.59], [-4.7, -1.98, 34.78], [-7.58, -11.05, 34.54], [-6.88, -2.83, 34.31], [-6.64, -1.17, 33.97], [-2.84, -1.26, 33.61], [-5.72, -10.31, 33.33], [-4.62, -0.36, 32.47], [-6.3, -2.62, 32.06], [-2.18, -0.99, 31.16], [-8.07, -1.72, 30.91], [-4.33, -1.83, 30.68], [-4.06, -0.15, 30.18], [-7.34, -3.02, 29.97], [-6.21, -1.0, 29.7], [-6.09, -10.44, 28.8], [-3.8, -1.63, 28.4], [-6.69, -2.76, 27.5], [-5.56, -0.73, 27.23], [-1.81, -0.84, 27.02], [-8.57, -1.92, 26.52], [-4.82, -2.03, 26.29], [-7.71, -11.09, 26.02], [-6.59, -1.14, 25.15], [-1.27, -0.62, 24.74], [-4.18, -1.77, 23.83], [-7.06, -10.82, 23.58], [-6.35, -2.63, 23.41], [-6.05, -0.94, 22.88], [-2.32, -1.01, 22.66], [-8.21, -1.78, 22.34], [-4.07, -0.13, 21.42], [-8.8, -3.64, 35.59], [-3.7, -4.76, 34.78], [-2.56, -2.73, 34.54], [-5.87, -5.6, 34.31], [-5.64, -3.94, 33.97], [-1.83, -4.03, 33.61], [-8.73, -1.99, 33.33], [-3.61, -3.13, 32.47], [-5.3, -5.39, 32.06], [-9.21, -3.76, 31.16], [-7.07, -4.5, 30.91], [-3.33, -4.6, 30.68], [-3.05, -2.92, 30.18], [-6.34, -5.79, 29.97], [-5.21, -3.77, 29.7], [-1.07, -2.12, 28.8], [-2.79, -4.4, 28.4], [-5.68, -5.53, 27.5], [-4.55, -3.51, 27.23], [-8.84, -3.61, 27.02], [-7.56, -4.7, 26.51], [-3.82, -4.8, 26.29], [-2.69, -2.77, 26.02], [-5.58, -3.92, 25.16], [-8.3, -3.4, 24.75], [-3.17, -4.56, 23.84], [-2.04, -2.5, 23.59], [-5.34, -5.4, 23.4], [-5.06, -3.7, 22.97], [-9.34, -3.8, 22.67], [-7.21, -4.57, 22.31], [-3.02, -2.82, 21.43], [-7.79, -6.41, 35.59], [-10.73, -7.53, 34.78], [-9.59, -5.5, 34.54], [-4.87, -8.37, 34.31], [-4.63, -6.71, 33.97], [-8.86, -6.8, 33.61], [-7.73, -4.76, 33.33], [-2.61, -5.91, 32.47], [-4.3, -8.16, 32.06], [-8.21, -6.53, 31.16], [-6.06, -7.27, 30.91], [-10.35, -7.38, 30.68], [-10.08, -5.69, 30.18], [-5.33, -8.57, 29.97], [-4.2, -6.54, 29.7], [-8.1, -4.9, 28.8], [-9.82, -7.18, 28.4], [-4.68, -8.3, 27.5], [-3.55, -6.28, 27.23], [-7.84, -6.38, 27.02], [-6.56, -7.47, 26.51], [-2.82, -7.57, 26.29], [-9.72, -5.54, 26.02], [-4.58, -6.69, 25.13], [-7.28, -6.17, 24.74], [-10.2, -7.31, 23.87], [-9.04, -5.27, 23.6], [-4.29, -8.15, 23.34], [-4.03, -6.49, 22.84], [-8.32, -6.58, 22.66], [-6.16, -7.32, 22.27], [-10.05, -5.64, 21.5], [-6.79, -9.18, 35.59], [-9.72, -10.3, 34.78], [-8.58, -8.28, 34.54], [-7.88, -0.06, 34.31], [-3.63, -9.48, 33.97], [-7.86, -9.57, 33.61], [-6.72, -7.54, 33.33], [-9.64, -8.68, 32.47], [-11.32, -10.93, 32.06], [-7.2, -9.3, 31.16], [-5.06, -10.04, 30.91], [-9.35, -10.15, 30.68], [-9.08, -8.46, 30.18], [-0.31, -0.25, 29.97], [-11.23, -9.31, 29.7], [-7.1, -7.67, 28.8], [-8.82, -9.95, 28.4], [-11.71, -11.08, 27.5], [-10.58, -9.05, 27.23], [-6.83, -9.15, 27.02], [-5.56, -10.24, 26.51], [-9.84, -10.34, 26.29], [-8.71, -8.31, 26.02], [-3.58, -9.45, 25.14], [-6.29, -8.94, 24.74], [-9.21, -10.09, 23.82], [-8.04, -8.04, 23.61], [-11.36, -10.94, 23.41], [-11.09, -9.27, 22.88], [-7.34, -9.35, 22.66], [-5.2, -10.07, 22.38], [-9.08, -8.39, 21.57]], "relaxed_positions_A": [[-6.03, -10.15, 7.61], [-6.03, -7.7, 7.84], [-8.03, -0.85, 8.05], [-6.02, -5.25, 8.77], [-8.03, -3.72, 8.71], [-8.04, -9.32, 8.77], [-6.02, -2.2, 8.62], [-8.03, -6.6, 9.1], [-2.01, -0.03, 9.74], [-6.02, -8.49, 10.0], [-8.03, -1.73, 10.58], [-6.02, -3.53, 10.67], [-8.03, -10.48, 10.98], [-8.03, -4.93, 10.9], [-6.02, -6.23, 11.18], [-8.03, -8.11, 11.25], [-6.02, -1.45, 12.01], [-6.02, -9.92, 12.21], [-8.03, -3.35, 12.68], [-6.02, -7.65, 13.18], [-8.03, -6.15, 13.21], [-8.03, -0.61, 13.21], [-6.02, -4.65, 13.24], [-8.03, -8.95, 13.75], [-6.02, -2.37, 14.25], [-6.02, -10.84, 14.44], [-8.03, -4.19, 15.2], [-6.02, -6.03, 15.26], [-8.03, -1.85, 15.52], [-8.03, -7.39, 15.49], [-6.05, -8.77, 15.85], [-8.07, -10.58, 15.92], [-6.03, -4.11, 16.72], [-5.99, -1.35, 16.79], [-7.74, -5.93, 17.39], [-6.07, -10.12, 17.87], [-8.17, -8.65, 17.81], [-8.04, -3.12, 17.74], [-6.13, -7.35, 18.37], [-7.97, -0.34, 18.48], [-5.98, -4.5, 19.22], [-6.25, -2.09, 19.05], [-7.64, -6.41, 20.37], [-6.81, -9.13, 20.27], [-9.11, -5.19, 19.02], [-9.14, -9.77, 19.66], [-10.71, -10.6, 21.28], [-8.53, -3.4, 20.45], [-10.04, -10.15, 7.61], [-10.04, -7.7, 7.84], [-4.01, -0.85, 8.05], [-2.01, -5.25, 8.77], [-4.01, -3.72, 8.71], [-4.02, -9.32, 8.77], [-2.01, -2.2, 8.62], [-4.01, -6.6, 9.1], [-6.03, -0.03, 9.74], [-10.04, -8.49, 10.0], [-4.02, -1.73, 10.58], [-2.01, -3.53, 10.67], [-4.02, -10.48, 10.98], [-4.02, -4.93, 10.9], [-10.04, -6.23, 11.18], [-4.02, -8.11, 11.25], [-2.01, -1.45, 12.01], [-10.04, -9.92, 12.21], [-4.02, -3.35, 12.68], [-10.04, -7.65, 13.18], [-4.02, -6.15, 13.21], [-4.02, -0.61, 13.21], [-2.01, -4.65, 13.24], [-4.02, -8.95, 13.75], [-2.01, -2.37, 14.25], [-10.04, -10.84, 14.44], [-4.02, -4.19, 15.2], [-10.04, -6.03, 15.26], [-3.99, -1.81, 15.47], [-4.06, -7.35, 15.49], [-10.06, -8.7, 15.65], [-4.0, -10.6, 15.86], [-2.04, -3.79, 16.46], [-1.98, -1.23, 16.8], [-4.28, -5.89, 17.44], [-10.1, -10.23, 17.43], [-4.02, -8.62, 17.75], [-4.04, -3.04, 17.68], [-10.05, -7.02, 17.42], [-3.93, -0.49, 18.7], [-3.22, -4.57, 19.55], [-2.06, -2.33, 18.91], [-4.7, -6.98, 20.16], [-10.26, -7.55, 19.66], [-4.65, -4.93, 21.41], [-4.29, -9.43, 19.96], [-1.55, -0.59, 20.51], [-5.56, -2.31, 21.29], [-1.65, -0.78, 35.64], [-4.58, -1.89, 34.82], [-7.46, -10.96, 34.59], [-6.76, -2.74, 34.36], [-6.52, -1.07, 34.02], [-2.72, -1.16, 33.66], [-5.6, -10.22, 33.38], [-4.5, -0.27, 32.52], [-6.19, -2.52, 32.11], [-2.06, -0.9, 31.21], [-7.95, -1.63, 30.96], [-4.21, -1.74, 30.73], [-3.94, -0.06, 30.23], [-7.22, -2.93, 30.02], [-6.09, -0.9, 29.74], [-5.98, -10.35, 28.85], [-3.68, -1.54, 28.44], [-6.57, -2.67, 27.55], [-5.44, -0.64, 27.28], [-1.7, -0.75, 27.06], [-8.45, -1.83, 26.56], [-4.71, -1.94, 26.34], [-7.59, -10.99, 26.06], [-6.49, -1.05, 25.19], [-1.17, -0.53, 24.78], [-4.08, -1.68, 23.89], [-6.96, -10.73, 23.63], [-6.25, -2.53, 23.45], [-5.96, -0.85, 22.93], [-2.22, -0.93, 22.71], [-8.12, -1.68, 22.34], [-3.98, -0.07, 21.52], [-8.68, -3.55, 35.64], [-3.58, -4.66, 34.82], [-2.44, -2.64, 34.59], [-5.76, -5.51, 34.36], [-5.52, -3.85, 34.02], [-1.72, -3.94, 33.66], [-8.61, -1.9, 33.38], [-3.5, -3.04, 32.52], [-5.18, -5.3, 32.11], [-9.09, -3.67, 31.21], [-6.95, -4.41, 30.96], [-3.21, -4.51, 30.73], [-2.93, -2.83, 30.23], [-6.22, -5.7, 30.02], [-5.09, -3.68, 29.74], [-0.96, -2.03, 28.85], [-2.67, -4.31, 28.44], [-5.57, -5.44, 27.55], [-4.43, -3.41, 27.28], [-8.72, -3.52, 27.06], [-7.44, -4.6, 26.56], [-3.7, -4.71, 26.34], [-2.57, -2.68, 26.06], [-5.48, -3.82, 25.2], [-8.19, -3.32, 24.77], [-3.07, -4.46, 23.87], [-1.93, -2.42, 23.61], [-5.26, -5.31, 23.44], [-4.96, -3.6, 22.99], [-9.24, -3.71, 22.68], [-7.11, -4.47, 22.31], [-2.96, -2.75, 21.47], [-7.68, -6.32, 35.64], [-10.61, -7.44, 34.82], [-9.47, -5.41, 34.59], [-4.75, -8.28, 34.36], [-4.52, -6.62, 34.02], [-8.75, -6.71, 33.66], [-7.61, -4.67, 33.38], [-2.49, -5.81, 32.52], [-4.18, -8.07, 32.11], [-8.09, -6.44, 31.21], [-5.94, -7.18, 30.96], [-10.24, -7.28, 30.73], [-9.96, -5.6, 30.23], [-5.22, -8.47, 30.02], [-4.09, -6.45, 29.74], [-7.98, -4.8, 28.85], [-9.7, -7.09, 28.44], [-4.56, -8.21, 27.55], [-3.43, -6.19, 27.28], [-7.72, -6.29, 27.06], [-6.44, -7.37, 26.56], [-2.7, -7.48, 26.34], [-9.6, -5.45, 26.05], [-4.47, -6.59, 25.16], [-7.18, -6.08, 24.78], [-10.09, -7.22, 23.92], [-8.94, -5.18, 23.61], [-4.21, -8.06, 23.42], [-3.94, -6.4, 22.88], [-8.24, -6.49, 22.69], [-6.08, -7.24, 22.35], [-9.98, -5.57, 21.5], [-6.67, -9.09, 35.64], [-9.6, -10.21, 34.82], [-8.46, -8.18, 34.59], [-7.76, 0.03, 34.36], [-3.51, -9.39, 34.02], [-7.74, -9.48, 33.66], [-6.61, -7.44, 33.38], [-9.52, -8.59, 32.52], [-11.21, -10.84, 32.11], [-7.08, -9.21, 31.21], [-4.94, -9.95, 30.96], [-9.23, -10.06, 30.73], [-8.96, -8.37, 30.23], [-0.2, -0.16, 30.02], [-11.11, -9.22, 29.74], [-6.98, -7.58, 28.85], [-8.7, -9.86, 28.44], [-11.59, -10.98, 27.55], [-10.46, -8.96, 27.28], [-6.72, -9.06, 27.06], [-5.44, -10.15, 26.56], [-9.73, -10.25, 26.34], [-8.59, -8.22, 26.06], [-3.48, -9.36, 25.19], [-6.18, -8.84, 24.78], [-9.12, -10.0, 23.88], [-7.94, -7.96, 23.64], [-11.27, -10.85, 23.47], [-11.0, -9.17, 22.94], [-7.24, -9.26, 22.69], [-5.1, -9.98, 22.42], [-9.02, -8.31, 21.64]], "largest_force_eV_per_A": 0.046}, "notes_on_the_results": {"warnings": ["The joined cell has rearranged, moving an atom of Ru in Ru₅Si₃ by 1.8 Å, and another search could end elsewhere.", "The crystals have begun to react or mix, and the values include that. These atoms have lost at least half of their shortest bonds to their own crystal, and are bonded to the other: 1 Ru of Ru₅Si₃ (from Ru to B)."]}, "run_times": ["structure search with the learned potential PET-MAD and D3 (224 atoms): 1,485 s on 16 vCPUs (AMD EPYC).", "r²SCAN+rVV10 relaxation of a slab in our DFT code, 7 runs (96 to 224 atoms): 101 to 1,541 s each on 16 vCPUs (AMD EPYC).", "r²SCAN+rVV10 single point of a slab in our DFT code, 3 runs (224 atoms): 369 to 649 s each on 60 vCPUs (AMD EPYC, Intel Xeon).", "r²SCAN+rVV10 single point of a slab in our DFT code, 4 runs (96 to 128 atoms): 85 to 233 s each on 16 vCPUs (AMD EPYC, Intel Xeon)."]}